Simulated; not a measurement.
{"material": "amorphous Hf₆₉Sc₃₁ oxynitride with 23% N", "nominal_atomic_percent": {"Hf": 25.99, "N": 14.34, "O": 47.99, "Sc": 11.68}, "how_its_cells_were_made": "The learned potential PET-MAD-S 1.6 cooled 6 melts of about 100 atoms (starting temperature 4200 to 4500 K) at 93 to 98 K/ps, with its pressure corrected to DFT's, to 45% of their starting temperature, and then to 300 K in a few ps. VASP, in r²SCAN+rVV10 without spin, then relaxed each glass's atoms and volume at 0 K. Springs kept the hot anions from pairing. So fast a quench leaves more disorder than a real glass has, and the composition may really crystallise or unmix.", "cell": "Number 3 of 6. One cell's values scatter about the glass's.", "atoms_in_the_cell": {"Hf": 25, "N": 14, "O": 47, "Sc": 12}, "structure": {"method": "A learned potential's quench, last relaxed in r²SCAN+rVV10 by our DFT code.", "cubic_cell_side_angstrom": 10.675, "positions_angstrom": {"Hf": [[1.43, 1.41, 1.01], [8.52, 3.18, 5.94], [6.61, 1.73, 0.95], [2.63, 7.77, 0.01], [5.68, 4.56, 0.06], [7.54, 7.37, 0.42], [7.58, 9.7, 6.7], [9.61, 10.27, 1.98], [2.25, 2.34, 6.21], [2.39, 0.07, 8.55], [4.07, 2.09, 3.2], [5.51, 3.75, 5.78], [4.46, 10.12, 1.23], [9.91, 6.21, 5.45], [3.52, 5.36, 8.2], [0.42, 3.0, 3.63], [5.2, 9.42, 9.08], [7.48, 7.9, 4.11], [7.09, 0.47, 3.97], [7.21, 6.42, 7.79], [1.63, 8.35, 6.46], [0.35, 3.27, 8.72], [2.24, 7.68, 3.17], [2.86, 4.55, 1.2], [9.12, 3.72, 0.32]], "N": [[9.72, 4.28, 4.66], [3.33, 9.59, 10.07], [9.54, 4.55, 9.24], [1.76, 6.28, 1.59], [6.13, 9.52, 5.05], [9.03, 8.69, 0.79], [4.28, 4.07, 4.05], [3.72, 4.21, 9.92], [1.15, 1.54, 7.75], [2.12, 3.01, 2.33], [5.56, 0.66, 2.49], [8.28, 0.86, 5.68], [5.53, 0.48, 10.32], [3.09, 1.11, 4.87]], "O": [[3.57, 8.36, 1.76], [8.37, 1.91, 10.37], [7.21, 3.87, 1.35], [6.88, 6.88, 2.38], [8.4, 7.86, 5.98], [0.28, 1.0, 2.74], [0.1, 0.01, 0.23], [9.42, 2.46, 7.57], [3.57, 3.93, 6.64], [9.82, 3.61, 2.2], [8.54, 5.29, 6.77], [3.14, 6.78, 6.61], [1.18, 6.72, 4.7], [6.7, 5.97, 9.77], [3.84, 6.74, 4.01], [0.43, 9.69, 5.57], [7.06, 4.17, 4.48], [5.61, 1.81, 4.93], [9.0, 5.86, 1.02], [2.62, 1.43, 10.1], [8.66, 7.48, 9.03], [2.8, 8.97, 4.74], [1.46, 4.88, 8.28], [6.18, 8.18, 7.6], [0.42, 2.93, 10.67], [3.81, 1.43, 7.63], [8.39, 9.56, 3.49], [9.18, 6.76, 3.64], [0.61, 7.62, 10.21], [0.61, 8.88, 2.63], [5.95, 8.57, 0.07], [3.74, 6.99, 9.34], [6.19, 0.11, 7.71], [5.52, 5.33, 7.39], [4.78, 2.85, 1.26], [4.59, 5.56, 1.45], [1.53, 3.88, 5.1], [8.89, 10.37, 8.17], [3.59, 9.48, 7.24], [0.22, 7.02, 7.05], [6.11, 6.69, 5.03], [8.16, 1.06, 2.22], [0.47, 1.62, 5.17], [0.94, 9.4, 8.16], [6.84, 2.95, 7.06], [2.89, 0.42, 2.11], [6.23, 2.95, 9.64]], "Sc": [[8.46, 4.84, 3.03], [4.36, 2.19, 9.51], [10.26, 0.56, 6.72], [10.4, 6.28, 8.85], [4.65, 0.33, 6.07], [9.96, 9.27, 9.61], [2.82, 5.31, 5.1], [10.42, 7.19, 1.5], [4.66, 7.92, 5.66], [7.57, 1.67, 8.51], [5.36, 5.65, 3.32], [1.52, 10.62, 4.13]]}}, "density": {"method": "The volume that VASP's r²SCAN+rVV10 gave after the learned potential's quench.", "known_error": "It was 4% from the measured density (root mean square) in 45 oxide glasses and dense films.", "g_per_cm3": 8.12}, "thermal_conductivity": {"method": "Calculated by the harmonic theory of Allen and Feldman, in r²SCAN+rVV10 without spin, by our plane-wave PAW DFT code. That relaxed the cell's atoms again at its volume, to 0.003 eV/Å, and found its force constants by perturbation theory, at 500 eV and Γ. They were interpolated to 4×4×4 wavevectors, with the long-ranged forces of the Born charges. A mode's diffusivity sums its couplings to the others by the heat flux, and we gave that sum's delta function a Gaussian's standard deviation of 1.2 meV, which is four spacings of the lower half of the modes. The modes have Bose–Einstein statistics, and the structure is frozen at every temperature. Anharmonicity, the long free paths of sound waves, any electrons' heat and a film's interfaces are left out.", "known_error": "It usually reads low, and it failed its check on films. For about 55 bulk oxide glasses at room temperature, it gave a median 0.8 of the measured value, and 0.65 to 1.1 for eight in ten. About a quarter of those were measured as diffusivities, which we multiplied by our own heat capacities. For 19 oxide and nitride films the median was 0.8 too, but that range was 0.5 to 1.6, and it predicted the changes between one laboratory's films no better than assuming none. In–Zn and In–Ga–Zn oxides read 0.45 to 0.75, and no oxide of Hf or Zr could be checked. Other temperatures are nearly unchecked, and the cold values can be much lower still, as Si₃N₄'s was at 100 K.", "at_300_k_w_per_m_k": 0.86, "along_x_y_and_z_at_300_k_w_per_m_k": [0.864, 0.827, 0.888], "by_temperature_w_per_m_k": {"100 K": 0.405, "150 K": 0.572, "200 K": 0.701, "250 K": 0.794, "300 K": 0.86, "400 K": 0.942, "500 K": 0.987, "600 K": 1.01}}, "dielectric_response": {"method": "Perturbation theory in r²SCAN+rVV10 by our DFT code, on a shifted 2×2×2 mesh, with the ions' part from the harmonic modes at Γ. One soft mode can dominate that part in a cell.", "known_error": "These weren't themselves checked against measurements. In 356 oxide cells both constants were a median 2% above those of a method in VASP, whose static constant erred by about 25% against measured oxides. That one was 1.6 to 1.8 times too high for five of nine films with much La or Zr, and only 0.4 to 0.6 of the four highest measured constants, those of Nb₂O₅, SrTa₂O₆, LaLuO₃ and a bismuth borate.", "electronic_dielectric_constant": 5.16, "static_dielectric_constant": 25.3, "mean_born_charges_e": {"Hf": 4.94, "N": -3.26, "O": -2.62, "Sc": 3.77}}, "run_times": ["r²SCAN+rVV10 relaxation, perturbation theory with a field and Allen–Feldman sums in our DFT code (98 atoms): 815 s on 16 vCPUs (AMD EPYC)."]}